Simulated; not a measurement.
{"formula": "TlAgTeBr6", "space_group": "P312", "property": "relaxed structure and formation energy", "method": {"name": "r²SCAN+rVV10", "program": "our DFT code"}, "notes": ["A learned potential took the relaxation's first steps, and DFT finished it. No distortion of lower symmetry was looked for, except any that an order of spins or orbitals brings, so the crystal may be unstable against one.", "The values with spin–orbit coupling rest on a further run, with no atom moved. All the others leave it out. In our tests on six compounds, our DFT code and VASP differed by 0.01 eV per atom on average in the coupling's effect on the formation energy.", "The hull is built from a list of measured and predicted phases of these elements, in the same method. Most of those were relaxed by a learned potential and then loosely by DFT, which in a few left the potential's cell as it was.", "In our tests the cohesive energies of 22 transition metals missed by 0.4 eV per atom on average, and a compound carries its elements' errors in proportion.", "Without spin–orbit coupling, which lowers free atoms of Tl, Pb, Bi and Po, the cohesive energy is too high.", "Our list of phases has no other structure of this formula, so none was compared.", "r²SCAN+rVV10 puts Cu's and Ag's filled d levels too high, so such a compound's gap is typically 1 to 2 eV too narrow, and can close.", "With spin–orbit coupling a gap in r²SCAN+rVV10 is usually too narrow, so it needn't be nearer the real one than the gap without."], "structure": {"cell": {"a": 7.208, "c": 6.873}, "sites": [["Tl", "1a", 0, 0, 0], ["Ag", "1d", "1/3", "2/3", 0.5], ["Te", "1f", "2/3", "1/3", 0.5], ["Br", "6l", 0.3733, 0.0128, 0.7309]], "relaxed_in": "r²SCAN+rVV10", "before_relaxation": {"source": "a calculated one from the Alexandria database", "space_group": "P312", "cell": {"a": 7.352, "c": 7.176}, "sites": [["Tl", "1a", 0, 0, 0], ["Ag", "1d", "1/3", "2/3", 0.5], ["Te", "1f", "2/3", "1/3", 0.5], ["Br", "6l", 0.3734, 0.0155, 0.7203]]}}, "values": {"formation_energy_eV_per_atom": -0.502, "energy_above_hull_meV_per_atom": 51, "cohesive_energy_eV_per_atom": 2.38, "band_gap_eV": 1.7, "gap_is_direct": false, "least_direct_gap_eV": 1.86, "density_g_per_cm3": 4.94, "volume_Å3_per_atom": 34.36, "magnetic_order": "none", "formation_energy_with_spin_orbit_eV_per_atom": -0.476, "band_gap_with_spin_orbit_eV": 1.37, "least_direct_gap_with_spin_orbit_eV": 1.59, "dimensions_of_bonding": 3, "is_polar": false, "nearest_neighbours_Å": {"Te–Br": 2.73, "Ag–Br": 2.85, "Tl–Br": 3.23}, "neighbours": {"Tl": "6 Br at 3.23 Å [TlBr₆ octahedron]", "Ag": "6 Br at 2.85 Å [AgBr₆ octahedron, angles 81 to 96°]", "Te": "6 Br at 2.73 Å [TeBr₆ octahedron, angles 86 to 96°]", "Br": "1 Te at 2.73 Å, 1 Ag at 2.85 Å (Te–Br–Ag 97°) and 1 Tl at 3.23 Å"}, "lowest_mixture_of_other_formulas": [{"formula": "Tl2TeBr6", "space_group": "P2_1/c", "share_of_atoms": 0.5, "formation_energy_eV_per_atom": -0.688, "structure_is_by_analogy": true}, {"formula": "TeBr4", "space_group": "I4_1/amd", "share_of_atoms": 0.278, "formation_energy_eV_per_atom": -0.402, "structure_is_by_analogy": true}, {"formula": "AgBr", "space_group": "Fm-3m", "share_of_atoms": 0.222, "formation_energy_eV_per_atom": -0.436, "structure_is_from": "the Materials Project"}], "energy_above_that_mixture_meV_per_atom": 51}, "notes_on_the_results": {"notes": ["Through its 6 Br, Tl shares corners with 6 Ag and 6 Te. Through its 6 Br, Ag shares edges with 3 Te, and corners with 6 Tl. Through its 6 Br, Te shares edges with 3 Ag, and corners with 6 Tl.", "The formation energy is relative to hcp Tl, fcc Ag, trigonal Te and solid Br₂.", "The Tl₂TeBr₆ in the mixture lies 5 meV per atom below a measured form, which is in space group P4/mnc (COD 1533512).", "No moments survive from a start with parallel spins.", "The band gap is indirect, from a point near k = (0.67, −0.33, 0.17) to a point near k = (0.14, 0.14, 0.35). The least direct gap lies at K. Here k is in the reciprocal axes of the conventional cell."], "on_the_method": {"known_error": "On compounds with a large volume per atom in our tests, it missed measured formation enthalpies by 0.06 eV per atom and volumes by 1.7% on average. Its competing phases and elements may have used any of our builds. Put on one zero, their energies agreed within 0.13 meV per atom in nine of ten, but about one magnetic run in fifty ended in another state."}}, "run_times": {"relaxation_and_ground_state": ["The learned potential PET-MAD, first guess at the structure, which DFT may not use (9 atoms): 17 s on 4 vCPUs (AMD EPYC).", "Our DFT code, r²SCAN+rVV10 single point, 2 runs (9 atoms): 8 s (3×3×3 k-mesh) and 29 s (4×4×4 k-mesh, spin-polarised) on 4 vCPUs (Intel Xeon).", "Our DFT code, r²SCAN+rVV10 relaxation, 2 runs (9 atoms): 7 s (150 k-points, 2 steps) and 19 s (4×4×4 k-mesh, 7 steps) on 16 vCPUs (Intel Xeon).", "Our DFT code, r²SCAN+rVV10 single point with band energies, 2 runs (9 atoms, 4×4×4 k-mesh): 28 s (bands at 27 k-points) and 31 s (bands at 36 k-points) on 4 vCPUs (Intel Xeon).", "Our DFT code, r²SCAN+rVV10 single point with band energies (9 atoms, 4×4×4 k-mesh, bands at 54 k-points): 10 s on 16 vCPUs (Intel Xeon).", "Our DFT code, r²SCAN+rVV10+SOC single point with band energies, 2 runs (9 atoms, 3×3×3 k-mesh): 7 s (bands at 13 k-points) and 9 s (with a search for the band edges over many further k-points) on 16 vCPUs.", "Together these used 21 vCPU-minutes."]}}